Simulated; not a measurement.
{"formula": "LiPaN2", "space_group": "I4_1/amd", "property": "electric field gradients and quadrupole couplings", "method": {"name": "r²SCAN", "program": "dft", "known_error": "In our tests on 74 crystals, 83 quadrupole couplings of various elements lay typically 10% from the measured ones, and within 25% four times in five, though small ones can be far off."}, "notes": ["The gradients are for atoms at rest. Vzz is the tensor's principal value of largest size. A coupling is the size of eQVzz/h, for the isotope's tabulated quadrupole moment Q (Stone, IAEA, INDC(NDS)-0833, 2021). The gradients are calculated with harder PAW data than usual, which can change the gradients at elements other than Pa by about a tenth.", "Spin–orbit coupling is left out, which can move the gradients at and beside Pa. In our tests it moved some heavy elements' by next to nothing, and Bi's in Bi₂Se₃ by over half.", "The remaining notes are on the crystal's structure and ground state.", "Few compounds of Pa have been made, so a missing competing phase is likelier than usual.", "The gap in r²SCAN is typically 20 to 30% too narrow, by our tests.", "With spin–orbit coupling a gap in r²SCAN is usually too narrow, so it needn't be nearer the real one than the gap without."], "values": {"sites": {"Li": {"Vzz_1e21_V_per_m2": 0.22, "asymmetry": 0.0, "isotope": "7Li", "quadrupole_coupling_size_MHz": 0.213, "highest_NQR_line_MHz": 0.106}, "Pa": {"Vzz_1e21_V_per_m2": -2.95, "asymmetry": 0.0, "Vzz_axis": "along c (towards a neighbouring N)"}, "N": {"Vzz_1e21_V_per_m2": -2.56, "asymmetry": 0.75, "isotope": "14N", "quadrupole_coupling_size_MHz": 1.27, "highest_NQR_line_MHz": 1.19}}}, "structure": {"origin_choice": 2, "cell": {"a": 4.413, "c": 11.441}, "sites": [["Li", "4a", 0, 0.75, 0.125], ["Pa", "4b", 0, 0.25, 0.375], ["N", "8e", 0, 0.25, 0.1682]], "relaxed_in": "r²SCAN", "starting_structure": "a calculated one from the Alexandria database"}, "ground_state": {"method": "r²SCAN", "program": "dft", "energy_above_hull_meV_per_atom": 0, "magnetic_order": "none"}, "run_times": {"this_property": ["r²SCAN single point with electric field gradients (8 atoms, 400 k-points, 800 eV cutoff): 36 s on 4 vCPUs (Intel Xeon)."]}}